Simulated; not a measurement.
{"formula": "Y6ZnSe5", "space_group": "C2/m", "property": "Bader charges", "method": {"name": "r²SCAN, with Bader's analysis of the density", "program": "our DFT code", "known_error": "In our tests on over 100 crystals, our DFT code's and VASP's mean charges of an element differed by 0.01 e in the median, and by about 0.3 e at most, in perchlorates, where our DFT code's match a calculation with all the electrons."}, "notes": ["A Bader charge is not an oxidation state: in a salt it's usually smaller, and in an alloy it also counts how the atoms share the space.", "Our own script averages the atoms' charges, and gives any maximum of the density on a bond between two like atoms of a non-metal or metalloid to those atoms.", "Electrons between the atoms, as in an electride, count as an atom's unless the density has a maximum there."], "structure": {"cell": {"a": 7.099, "b": 12.286, "c": 7.097, "beta": 109.46}, "sites": [["Y", "4i", 0.2405, 0, 0.7571], ["Y", "8j", 0.2411, 0.1609, 0.2414], ["Zn", "2a", 0, 0, 0], ["Se", "2d", 0, 0.5, 0.5], ["Se", "4g", 0, 0.3343, 0], ["Se", "4h", 0, 0.1717, 0.5]], "relaxed_in": "r²SCAN", "starting_structure": "a calculated one from the Alexandria database"}, "values": {"mean_charges_e": {"Y": 1.7, "Zn": -2.26, "Se": -1.58}, "mean_basin_volumes_Å3": {"Y": 16.4, "Zn": 32.8, "Se": 32.1}}, "ground_state": {"method": "r²SCAN", "program": "our DFT code", "energy_above_hull_meV_per_atom": 0, "magnetic_order": "none"}, "run_times": {"this_property": ["Our DFT code, r²SCAN single point with Bader charges (12 atoms, 288 k-points): 16 s on 16 vCPUs (AMD EPYC)."]}}